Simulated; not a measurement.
{"formula": "Na2AgPS4", "space_group": "Pmn2_1", "property": "refractive index and optical absorption", "method": {"name": "r²SCAN by independent particles, moved to HSE06's gap, without excitons, local fields, phonons or spin–orbit coupling", "program": "dft", "known_error": "In our tests on 54 crystals with direct gaps over 1.2 eV, it missed the refractive index measured below the gap by 3% on average, while Abbe numbers were about a quarter too high, and absorption near the edge was often only half the measured."}, "notes": ["Local fields, which are strong in a molecule or a molecular ion, would lower the index most along its bonds, and can halve the birefringence.", "The onsets share the error of HSE06's gap. In our tests on 80 compounds of Cu or Ag, HSE06 missed the measured gap by 0.35 eV on average, and was usually too narrow.", "Coordinates of k are in the reciprocal axes of the conventional cell.", "The remaining notes are on the crystal's structure and ground state.", "r²SCAN puts Cu's and Ag's filled d levels too high, so such a compound's gap is typically 0.6 to 1.1 eV too narrow, and can close."], "caution": "The crystal's structure or ground state is in some doubt; see the notes after the results.", "values": {"refractive_index_at_long_wavelengths": 2.18, "electronic_permittivity": 4.73, "refractive_index_at_589_nm": 2.28, "refractive_index_at_589_nm_by_polarisation": {"along a": 2.34, "along b": 2.23, "along c": 2.26}, "birefringence_at_long_wavelengths": 0.078, "birefringence_at_589_nm": 0.107, "abbe_number": 15, "onset_of_direct_absorption_at_1_per_μm_eV": 3.47, "onset_above_band_gap_eV": 0.44, "onset_of_direct_absorption_at_10_per_μm_eV": 3.96, "direct_absorption_at_589_nm_per_μm": 0, "efficiency_of_an_ideal_solar_cell_0.5_μm_thick_by_direct_absorption_percent": 1.4}, "structure": {"cell": {"a": 7.696, "b": 6.697, "c": 6.889}, "sites": [["Na", "4b", 0.2459, 0.3011, 0], ["Ag", "2a", 0, 0.2384, 0.4287], ["P", "2a", 0, 0.72, 0.9261], ["S", "2a", 0, 0.474, 0.7456], ["S", "2a", 0, 0.6126, 0.2031], ["S", "4b", 0.2095, 0.8984, 0.8596]], "relaxed_in": "r²SCAN", "starting_structure": "a calculated one from the Alexandria database"}, "ground_state": {"method": "r²SCAN", "program": "dft", "energy_above_hull_meV_per_atom": 36, "magnetic_order": "none"}, "notes_on_the_results": {"notes": ["Every transition is moved up by 0.73 eV, which makes the least direct gap 3.04 eV, as in HSE06. That is also its band gap, to within 0.02 eV.", "The transition across r²SCAN's least direct gap, at a point near k = (0, 0.07, 0), is forbidden or nearly so: its Kane energy 2|p|²/m is under 0.01 eV. The first transition at that point whose mean Kane energy is 1 eV or more lies 0.89 eV higher.", "Direct absorption that is under 1 per μm, but can still matter in a thick piece, begins at the least direct gap of 3.04 eV.", "Some polarisation reaches 1 per μm at 3.46 eV, and at 3.71 eV all of them do, a spread of 0.25 eV. By axis, it is first reached at 3.46 eV along a, 3.71 eV along b and 3.46 eV along c.", "Up to 10 eV, the mean ε₂, smoothed by 0.1 eV, has peaks of 5.4 at 4.5 eV, 5.6 at 6.5 eV and 7.0 at 8.9 eV.", "Sunlight (AM1.5G) offers 1.7 mA/cm² above the band gap of 3.03 eV, of which a film 500 nm thick on a mirror, with no reflection at its front, absorbs 0.6. With only the radiative loss of a perfect absorber with that gap, a film's efficiency would be 1.4%.", "The remaining notes are on the crystal's structure and ground state.", "The crystal's relaxation moved far from the starting structure."]}, "run_times": {"this_property": ["HSE06 single point with band energies (16 atoms, 36 k-points, bands at 6 k-points): 40 s on 16 vCPUs (Intel Xeon).", "r²SCAN single point with independent-particle optics (16 atoms, 54 k-points, 133 bands, k·p interpolation between the k-points): 2.2 min on 4 vCPUs (Intel Xeon).", "r²SCAN single point with independent-particle optics (16 atoms, 54 k-points, 1 k-point for the optics, 27 empty bands): 49 s on 4 vCPUs (Intel Xeon).", "Together these used 23 vCPU-minutes."]}}